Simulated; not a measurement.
{"formula": "BiMnS2Cl", "space_group": "Pnma", "property": "surface energy and band edges", "of": {"face": "(1 0 0)", "termination": "half a plane of S, with Bi at 0.45 Å beneath it as cut"}, "method": {"name": "r²SCAN on a slab, with HSE06 for the band edges that are marked so", "program": "dft", "known_error": "Magnets with a gap are untested, and on ten faces of other crystals ionisation energies were on average 0.8 eV too low in r²SCAN and 0.4 eV off in HSE06, and up to 1.7 and 1.1 too low."}, "notes": ["The slab was started in the crystal's magnetic order, and no other was tried at the face.", "The moments are sizes, for each element's outermost atoms, however deep those lie. Each is within a sphere whose radius is about 0.4 of its atom's shortest bond, so a change in that bond at the face changes the value by that alone.", "The cut leaves half of one plane on each side, and a face that ends in a whole plane can have very different values.", "The cut breaks 4.2 Mn–S (2.51 Å) bonds per nm², for the two new faces together.", "The slab's atoms weren't shaken in DFT, so any distortion that orders the orbitals at the face may have been missed. In our tests with a U on six faces whose ions have a choice of orbitals, shaking lowered two surface energies, by 12 and 23%.", "The slab is bare and stoichiometric. A learned potential (PET-OMat) chose its cut and starting positions, from which r²SCAN relaxed it, with its middle held. A reconstruction may have been missed.", "The remaining notes are on the crystal's structure and ground state.", "Without spin–orbit coupling, the gap in r²SCAN of a compound of Pb, Bi or Po can be far wider than the real one, as it is in PbTe and Bi₂Te₃.", "With spin–orbit coupling a gap in r²SCAN is usually too narrow, so it needn't be nearer the real one than the gap without.", "r²SCAN can choose the wrong magnetic order, or give one to a crystal that really has none."], "caution": "The crystal's structure or ground state is in some doubt; see the notes after the results.", "values": {"surface_energy_J_per_m2": 0.3, "ionisation_energy_eV": 5.32, "electron_affinity_eV": 3.31, "ionisation_energy_hse06_eV": 5.91, "electron_affinity_hse06_eV": 3.18, "gap_at_face_eV": 2.01, "tensile_surface_stress_averaged_over_directions_N_per_m": 0.2, "outer_atoms_move_out_from_slab_middle_A": {"S": 0.07}, "moment_within_spheres_of_topmost_atoms_μB": {"Mn": 4.3}, "their_moment_within_spheres_in_the_crystal_μB": {"Mn": 4.34}}, "structure": {"cell": {"a": 9.417, "b": 3.889, "c": 12.356}, "sites": [["Bi", "4c", 0.1997, 0.25, 0.0316], ["Mn", "4c", 0.4988, 0.25, 0.7589], ["S", "4c", 0.252, 0.25, 0.6782], ["S", "4c", 0.447, 0.25, 0.3835], ["Cl", "4c", 0.0612, 0.25, 0.3858]], "relaxed_in": "r²SCAN", "starting_structure": "a measured one from the Crystallography Open Database", "slab": {"atoms": 120, "thickness_A": 28.3, "surface_cell": {"a": 7.78, "b": 12.36, "gamma": 90.0}}}, "ground_state": {"method": "r²SCAN", "program": "dft", "energy_above_hull_meV_per_atom": 0, "magnetic_order": "antiferromagnetic"}, "notes_on_the_results": {"notes": ["The values leave out spin–orbit coupling, which takes the crystal's gap from 2.01 to 1.33 eV, and can move both band edges.", "The remaining notes are on the crystal's structure and ground state.", "The ground state's band edges weren't searched for again with spin–orbit coupling, so its gap with that may be too wide."]}, "run_times": {"this_property": ["The learned potential PET-OMat, first guess at the structure, which DFT may not use (40 atoms): 14 s on 4 vCPUs (AMD EPYC).", "The learned potential PET-OMat, screening and relaxations of candidate slabs, 4 runs: from 58 s (at most 96 atoms, 1 face) to 10 min (at most 200 atoms, 7 faces) on 16 vCPUs, summing to 18 min.", "r²SCAN relaxation in a fixed cell, 8 runs (spin-polarised, cell with vacuum): from 18 s (40 atoms, 6 k-points, 7 steps) to 6.0 min (120 atoms, 6 k-points, 7 steps) on 16 vCPUs, summing to 17 min.", "r²SCAN single point, 14 runs (spin-polarised): from 10 s (40 atoms, 18 k-points) to 3.2 min (120 atoms, 6 k-points, cell with vacuum) on 16 vCPUs, summing to 13 min.", "r²SCAN single point, 2 runs (40 atoms, spin-polarised): 37 s (18 k-points) and 46 s (24 k-points) on 4 vCPUs.", "r²SCAN single point with band energies, 5 runs (spin-polarised): from 12 s (40 atoms, 12 k-points, bands at 1 k-point) to 14 min (120 atoms, 6 k-points, bands at 14 k-points, cell with vacuum) on 16 vCPUs, summing to 30 min.", "HSE06 single point with band energies (40 atoms, 12 k-points, bands at 3 k-points, spin-polarised): 1.7 min on 32 vCPUs (Intel Xeon).", "HSE06 single point, 4 runs (spin-polarised, cell with vacuum): from 3.2 min (40 atoms, 4 k-points) to 7.6 min (40 atoms, 6 k-points) on 16 vCPUs (Intel Xeon), summing to 21 min.", "Together these used 28 vCPU-hours.", "These runs were for 4 cuts of its faces together."]}}